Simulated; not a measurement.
{"formula": "Y2Mo4Al3C3", "space_group": "C2/c", "property": "relaxed structure and formation energy", "method": {"name": "r²SCAN", "program": "dft", "known_error": "On alloys and other crystals with few anions or none in our tests, it missed measured formation enthalpies by 0.05 eV per atom and volumes by 1.5% on average. Its competing phases and elements may have used any of our builds. Put on one zero, their energies agreed within 0.13 meV per atom in nine of ten, but about one magnetic run in fifty ended in another state."}, "notes": ["A learned potential took the relaxation's first steps, and DFT finished it. No distortion of lower symmetry was looked for, except any that an order of spins or orbitals brings, so the crystal may be unstable against one.", "The hull is built from a list of measured and predicted phases of these elements, in the same method. Most of those were relaxed by a learned potential and then loosely by DFT, which in a few left the potential's cell as it was.", "In our tests the cohesive energies of 22 transition metals missed by 0.4 eV per atom on average, and a compound carries its elements' errors in proportion.", "The states at the Fermi level are averaged over about 0.1 eV.", "A label such as Mo1 counts that element's sites, in the structure's order.", "The formation energy is relative to hcp Y (ferromagnetic in r²SCAN, unlike the real metal; the moments lower that metal by about 40 meV per Y atom), bcc Mo, fcc Al and graphite.", "Our list of phases has no other structure of this formula, so none was compared."], "values": {"formation_energy_eV_per_atom": -0.445, "energy_above_hull_meV_per_atom": 0, "cohesive_energy_eV_per_atom": 5.81, "band_gap_eV": 0.0, "states_at_fermi_level_per_eV_per_atom": 0.57, "unenhanced_sommerfeld_coefficient_mJ_per_K2_per_mol_of_atoms": 1.34, "density_g_per_cm3": 6.24, "volume_Å3_per_atom": 15.04, "magnetic_order": "none", "dimensions_of_bonding": 3, "is_polar": false, "nearest_neighbours_Å": {"Mo–C": 2.08, "Y–C": 2.48, "Al–Al": 2.75}, "neighbours": {"Y": "3 C (1 at 2.48 and 2 at 2.49 Å), 8 Mo at 3.14 to 3.30 Å, 6 Al at 3.22 to 3.39 Å and 2 Y at 3.62 and 3.70 Å", "Mo1 and Mo2": "3 C at 2.08 to 2.12 Å, 5 Mo at 2.83 to 3.25 Å, 3 Al at 2.85 to 2.89 Å and 4 Y at 3.14 to 3.30 Å", "Al1 and Al2": "4 Al at 2.75 to 2.76 Å, 4 Mo at 2.85 to 2.89 Å and 4 Y at 3.22 to 3.39 Å", "C1 and C2": "4 Mo at 2.08 to 2.12 Å and 2 Y at 2.48 to 2.49 Å [CMo₄Y₂ octahedron, angles 84 to 101°]"}, "lowest_mixture_of_other_formulas": [{"formula": "Y2Mo2C3", "space_group": "C2/m", "share_of_atoms": 0.583, "formation_energy_eV_per_atom": -0.446, "structure_is_by_analogy": true}, {"formula": "Mo3Al8", "space_group": "C2/m", "share_of_atoms": 0.306, "formation_energy_eV_per_atom": -0.372, "structure_is_from": "the Materials Project"}, {"formula": "Mo3Al", "space_group": "Pm-3n", "share_of_atoms": 0.111, "formation_energy_eV_per_atom": -0.257, "structure_is_from": "the Materials Project"}], "energy_above_that_mixture_meV_per_atom": -43}, "structure": {"cell": {"a": 9.537, "b": 5.516, "c": 14.119, "beta": 103.64}, "sites": [["Y", "8f", 0.0388, 0.0807, 0.8817], ["Mo", "8f", 0.1098, 0.4031, 0.0762], ["Mo", "8f", 0.2298, 0.4238, 0.4237], ["Al", "4e", 0, 0.419, 0.25], ["Al", "8f", 0.2483, 0.1603, 0.2518], ["C", "4c", 0.25, 0.25, 0], ["C", "8f", 0.0875, 0.2619, 0.5]], "relaxed_in": "r²SCAN", "before_relaxation": {"source": "a calculated one from the Open Quantum Materials Database", "space_group": "C2/c", "cell": {"a": 9.567, "b": 5.536, "c": 14.143, "beta": 103.62}, "sites": [["Y", "8f", 0.0392, 0.081, 0.8821], ["Mo", "8f", 0.1099, 0.4037, 0.0768], ["Mo", "8f", 0.2294, 0.4234, 0.4232], ["Al", "4e", 0, 0.4201, 0.25], ["Al", "8f", 0.2482, 0.1605, 0.2518], ["C", "4c", 0.25, 0.25, 0], ["C", "8f", 0.0871, 0.2607, 0.5]]}}, "notes_on_the_results": {"notes": ["Through its 3 C, Y shares edges with 1 Y and 2 Mo, and corners with 1 Y (Y–C–Y 180°) and 8 Mo. Through its 3 C, each Mo shares edges with 1 Y and 2 Mo, and corners with 4 Y and 5 Mo (Mo–C–Mo 94 to 180°). That count leaves out Al.", "The relaxed crystal is itself among the listed phases, one from OQMD.", "No lower state came from starting with parallel or opposed spins."]}, "run_times": {"relaxation_and_ground_state": ["The learned potential PET-MAD, first guess at the structure, which DFT may not use (24 atoms): 9 s on 4 vCPUs (Intel Xeon).", "r²SCAN single point, 14 runs: from 7 s (24 atoms, 96 k-points, light settings) to 41 s (48 atoms, 48 k-points, spin-polarised, light settings) on 16 vCPUs (AMD EPYC), summing to 4.4 min.", "r²SCAN relaxation (24 atoms, 120 k-points, 6 steps): 23 s on 16 vCPUs (AMD EPYC).", "r²SCAN single point with band energies (24 atoms, 144 k-points, bands at 164 k-points): 29 s on 16 vCPUs (AMD EPYC).", "Together these used 84 vCPU-minutes."]}}